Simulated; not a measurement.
{"formula": "Mg2VO3(PO4)", "space_group": "Cm", "property": "pair of antisites", "of": {"defect": "Mg and V on each other's sites", "charge": 0}, "method": {"name": "r²SCAN supercell, relaxed in a fixed cell", "program": "dft", "known_error": "It wasn't checked against measurement; in our tests larger cells changed it by up to 0.52 eV, and may change it by more where the two atoms aren't neighbours or leave their sites."}, "notes": ["Two nearby atoms of unlike elements, from among Mg and V, were exchanged in a supercell of 88 atoms that repeats every 10.2 Å, and all atoms were relaxed in the fixed cell.", "Only the neutral defect was calculated, though in a crystal with a gap a charged one may cost less.", "The remaining notes are on the crystal's structure and ground state.", "In our tests on thirteen oxides of pentavalent V, the gap in r²SCAN was from 13% narrower than the measured one to 30% wider, and more often wider."], "caution": "Some of these results are doubtful; see the notes after them.", "values": {"energy_to_exchange_two_nearby_atoms_eV": 4.78}, "structure": {"cell": {"a": 6.391, "b": 8.445, "c": 4.736, "beta": 103.15}, "sites": [["Mg", "4b", 0, 0.1893, 0], ["V", "2a", 0.2606, 0, 0.5975], ["P", "2a", 0.7276, 0, 0.4051], ["O", "2a", 0.1166, 0, 0.2489], ["O", "2a", 0.5243, 0, 0.5332], ["O", "2a", 0.9124, 0, 0.6813], ["O", "4b", 0.227, 0.3504, 0.2229], ["O", "4b", 0.2613, 0.169, 0.7904]], "relaxed_in": "r²SCAN", "starting_structure": "a calculated one from the Open Quantum Materials Database"}, "ground_state": {"method": "r²SCAN", "program": "dft", "energy_above_hull_meV_per_atom": 8, "magnetic_order": "none"}, "notes_on_the_results": {"notes": ["Those differ slightly, which adds to the error of any difference between the runs, and can by itself fail a check.", "The cheapest pair is Mg–V (3.40 Å), whose exchange takes 4.78 eV.", "The mean distance to the atoms that were nearest to each site goes from 2.09 to 1.89 Å with V on Mg's site (5 O, which end at 1.62 to 2.13 Å) and from 1.72 to 1.94 Å with Mg on V's site (4 O, which end at 1.85 to 2.05 Å). Those atoms are each site's nearest before the swap, and needn't be so afterwards. The distances that shorten by 0.4 Å or more, to under 3.6 Å, are 1 O–P from 2.75 to 1.70 Å, 2 Mg–P from 3.30 to 2.85 Å, 1 Mg–O from 3.46 to 2.81 Å, 1 Mg–O from 3.46 to 2.99 Å, 1 Mg–O from 3.62 to 3.21 Å, 1 O–V from 4.00 to 3.47 Å and 9 more, which may include new bonds. In all, 2 O move by 0.6 Å.", "The crystal's gap in r²SCAN is 3.39 eV, and the swap leaves 10.0 electrons in it, about 0.7 eV above the valence band (from 0.4 to 1.1 eV in this cell), and 2.0 electrons in it, about 1.6 eV above the valence band, and 2.0 empty states in it, about 1.8 eV above the valence band, and 6.0 empty states in it, about 2.8 eV above the valence band. Further filled levels lie up to about 0.3 eV above the valence band.", "One Mg lies 6.2 Å away, about as far as the supercell reaches, yet its bond to one O, which is 4.0 Å from the defect, goes from 2.26 to 2.07 Å. So the distortion may be that of the defect and its copies together, and a lone one's may differ. A learned potential (PET-OMat) gave DFT its first guesses, and found no other low minimum by pushing the atoms around this pair, leaving aside any in which it goes back. Also relaxed: Mg–V (3.23 Å), 0.17 eV higher; Mg–V (3.35 Å), 0.22 eV higher."]}, "run_times": {"this_property": ["The learned potential PET-OMat, relaxations of a supercell with an antisite pair (88 atoms, 3 defect positions): 2.7 min on 16 vCPUs (Intel Xeon).", "r²SCAN relaxation in a fixed cell, 5 runs (88 atoms, 9 k-points): from 52 s (7 steps) to 2.5 min (spin-polarised, 9 steps) on 16 vCPUs (AMD EPYC), summing to 7.0 min.", "r²SCAN single point, 6 runs (88 atoms): from 51 s to 1.7 min (both of those: 9 k-points, spin-polarised) on 16 vCPUs (AMD EPYC), summing to 7.0 min.", "r²SCAN single point, 2 runs (11 atoms): 6 s (72 k-points) and 10 s (216 k-points) on 4 vCPUs (AMD EPYC).", "r²SCAN single point (88 atoms, 9 k-points, spin-polarised): 2.7 min on 16 vCPUs (AMD EPYC).", "Together these used 5.2 vCPU-hours.", "Its runs, timed or not, include those on the perfect crystal."]}}